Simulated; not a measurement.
{"formula": "SrInIrO6", "space_group": "P-31c", "property": "magnetic ground state among collinear orders", "method": {"name": "r²SCAN", "program": "The DFT code, and the DFT code for spin–orbit coupling, in r²SCAN's locally collinear form", "known_error": "On oxides and halides that come out as metals without a U in our tests, it told rightly whether a magnet has a net moment or is an antiferromagnet in 25 of 44, and gave moments to 32 of 38 that have no magnetic order. Its competing phases and elements may have used any of our builds. Put on one zero, their energies agreed within 0.13 meV per atom in nine of ten, but about one magnetic run in fifty ended in another state."}, "notes": ["The moments are spins alone, and a site's is that within a sphere whose radius is about 0.4 of its atom's shortest bond. That holds only a third to three quarters of a 4d or 5d ion's spin.", "The values with spin–orbit coupling rest on a further run, with no atom moved and the spins started along c. All the others leave it out.", "The polarisation is averaged over about 0.1 eV.", "Without a U, r²SCAN can turn an insulating oxide or halide with moments into a metal.", "The magnetic orders were compared without spin–orbit coupling, which is strong on Ir, and can change which is lowest.", "r²SCAN can give a metal moments that are too large, or that the real one lacks, and can choose the wrong order."], "caution": "Some of these results are doubtful; see the notes after them.", "values": {"magnetic_order": "ferromagnetic", "kind_of_order_is_decided_in_this_method": true, "net_moment_μB_per_formula_unit": 2.0, "magnetisation_T": 0.18, "site_moments_μB": {"Ir": 0.76, "O": 0.12}, "spin_polarisation_at_fermi_level_percent": 98, "with_spin_orbit": {"sizes_of_spin_moments_μB": {"Ir": 0.67}, "net_spin_moment_μB_per_formula_unit": 1.77}, "without_it_on_the_same_k_points": {"sizes_of_spin_moments_μB": {"Ir": 0.76}, "net_spin_moment_μB_per_formula_unit": 1.99}, "list_of_orders": [{"order": "parallel spins", "energy_meV_per_magnetic_atom": 0}, {"order": "spins opposed in none of the Ir–Ir pairs at 5.43 Å and half at 6.05 Å", "energy_meV_per_magnetic_atom": 6.9}, {"order": "spins opposed in 2/3 of the Ir–Ir pairs at 5.43 Å and 2/3 at 6.05 Å", "energy_meV_per_magnetic_atom": 14.9}, {"order": "spins opposed in 2/3 of the Ir–Ir pairs at 5.43 Å and half at 6.05 Å", "energy_meV_per_magnetic_atom": 15.2}]}, "structure": {"cell": {"a": 5.431, "c": 10.345}, "sites": [["Sr", "2b", 0, 0, 0], ["In", "2c", "1/3", "2/3", 0.25], ["Ir", "2d", "2/3", "1/3", 0.25], ["O", "12i", 0.0357, 0.3909, 0.6454]], "relaxed_in": "r²SCAN", "starting_structure": "a calculated one from the Alexandria database"}, "ground_state": {"method": "r²SCAN", "program": "The DFT code, and the DFT code for spin–orbit coupling, in r²SCAN's locally collinear form", "energy_above_hull_meV_per_atom": 111}, "notes_on_the_results": {"notes": ["By their coarse meshes of k-points, the list's energies can be several meV off.", "This is the lowest state found from nine collinear starts. The list's distances and energies, per Ir, are from rougher runs with fewer k-points, on the structure relaxed from parallel spins. With the full k-points, and relaxed only where that promised a gain, the best other state lies 6.0 meV per Ir higher. The list leaves out further states, from +15.7 up.", "The minority spin has a gap of 0.62 eV, with the Fermi level within 0.05 eV of its upper edge.", "With spin–orbit coupling, Ir's spin density can point many ways within each atom, and r²SCAN has no unique form for that. The run with it takes the locally collinear form, which follows the spin's direction at each point. The gap and Ir's spin can depend strongly on that choice, and on the code. The projected form, which is the DFT code's default and takes only the spin along one axis, tends to give narrower gaps, and the multicollinear form wider ones. None is known to be the most accurate.", "The integral of the spin density's size, whatever its direction, is 1.85 μB per formula unit with the coupling and 2.06 without it."]}}